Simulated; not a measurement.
{"formula": "Na4Hf2Ge3O12", "space_group": "R-3c", "property": "Bader charges", "method": {"name": "r²SCAN, with Bader's analysis of the density", "program": "our DFT code", "known_error": "In our tests on over 100 crystals, our DFT code's and VASP's mean charges of an element differed by 0.01 e in the median, and by about 0.3 e at most, in perchlorates, where our DFT code's match a calculation with all the electrons."}, "notes": ["A Bader charge is not an oxidation state: in a salt it's usually smaller, and in an alloy it also counts how the atoms share the space.", "Our own script averages the atoms' charges, and gives any maximum of the density on a bond between two like atoms of a non-metal or metalloid to those atoms.", "The values leave out spin–orbit coupling.", "The remaining notes are on the crystal's structure and ground state.", "The gap in r²SCAN is typically 20 to 30% too narrow, by our tests."], "values": {"mean_charges_e": {"Na": 0.9, "Hf": 2.77, "Ge": 2.48, "O": -1.38}, "mean_basin_volumes_Å3": {"Na": 9.3, "Hf": 10.0, "Ge": 8.0, "O": 17.2}}, "structure": {"cell": {"a": 9.455, "c": 22.271}, "sites": [["Na", "6b", 0, 0, 0], ["Na", "18e", 0.3788, 0, 0.25], ["Hf", "12c", 0, 0, 0.1435], ["Ge", "18e", 0.7054, 0, 0.25], ["O", "36f", 0.019, 0.1784, 0.4188], ["O", "36f", 0.0162, 0.1965, 0.6863]], "relaxed_in": "r²SCAN", "starting_structure": "a measured one from the Crystallography Open Database"}, "ground_state": {"method": "r²SCAN", "program": "our DFT code", "energy_above_hull_meV_per_atom": 9, "magnetic_order": "none"}, "run_times": {"this_property": ["Our DFT code, r²SCAN single point with Bader charges (42 atoms, 4×4×4 k-mesh): 25 s on 16 vCPUs (AMD EPYC)."]}}